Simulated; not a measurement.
{"property": "hyperfine couplings of a paramagnetic defect, as ESR and ENDOR would see them", "host": "SiGe, ordered as zinc blende (the real alloy is random)", "formula": "SiGe", "defect": "Co on a site of Si", "symbol": "Co_Si", "charge": 0, "spin_S": "1/2", "method": "Every coupling is calculated by DFT, and not measured, in the plane-wave PAW program VASP 6.6.1 (a patched build), with the tensors as in Szász, Hornos, Marsman and Gali (Phys. Rev. B 88, 075202). Each is under its method's name: the screened hybrid HSE06; DD-PBE0, an unscreened hybrid with a share of 1/ε∞ = 0.081 of exact exchange (with ε∞ from HSE06 in our DFT code); the meta-GGA r²SCAN; or the GGA PBEsol. With less exact exchange a trapped carrier tends to spread further. The cell has 216 sites, on r²SCAN's lattice from our DFT code, with the Γ point alone, a cutoff of 400 eV and the PAW files Co_pv, Ge_GW and Si_GW. The starting structure and the spin came from an earlier search over sites, shapes and spins, in r²SCAN and HSE06 in our DFT code. Further HSE06 relaxations in that program led to a lower state, which is the one used here. HSE06 relaxed it at that spin, aiming at forces under 0.05 eV/Å. Each method was then made self-consistent at that one structure and spin, from HSE06's orbitals. To show the one k-point's error, which is probably smaller in the hybrids, PBEsol was also run on a 2×2×2 Monkhorst–Pack mesh. The contact term includes VASP's perturbative term for the core's polarisation at Co, which VASP finds with a GGA's potential in every method. It leaves out the frozen core's polarisation at Ge and Si. No quadrupole coupling is given for Ge, as the field gradient there depends too much on the PAW file or on spin–orbit coupling. The calculation is scalar-relativistic, with no spin–orbit coupling, and so has no g shift and no orbital term. It has no vibrations either. Nuclear spins, moments and abundances are from EasySpin's table, after Stone (IAEA INDC(NDS)-0658 and 0650).", "lab_check": "For transition-metal guests' own nuclei, the method missed its check against 28 measured couplings: HSE06's median error in a coupling's size was 39%, with 8 within 30%. DD-PBE0's was 39%, r²SCAN's 51% and PBEsol's 48%. Even the 16 d³ and d⁵ ions of V to Fe, which have little orbital moment, were all too small in size in HSE06, by 30 to 57%. The 5 d⁷ and d⁸ ions of Co, Ni and Cu, whose orbital term is left out, were all too large, by 15 to 216%. For nuclei other than transition-metal guests' own, the method passed its check against 73 measured couplings of 45 centres: HSE06's median error in a coupling's size was 7%, with 65 within 30%. DD-PBE0's was 7%, r²SCAN's 10% and PBEsol's 19%. HSE06's median error in 16 measured quadrupole couplings' sizes was 8%, and 58 of 71 centres had the point group of their source's model. Signs weren't checked, and many of the measured values were read from abstracts or from others' tables. Another 8 measured centres have no finished calculation.", "known_error": "In tests in HSE06 on a few centres, the largest coupling of the atom with the most spin changed by up to 7% in a cell twice as large (5 centres, in SiC, AlN, Si₃N₄ and HfO₂), by up to 3% with a higher cutoff and finer grids (9 centres), and by under 1% when relaxed further (10). In the first two of those tests, weaker couplings changed by up to 11% and 6%. All of those were at the Γ point. For five more centres in smaller cells of InGaZnO₄, In₂O₃ and ZnO, three of them at a mean-value point, the higher cutoff and finer grids changed none by over 4%. In narrower gaps the spin reaches further, and the errors are larger: for Se⁺ in Si, in PBEsol, 512 sites on a mesh changed the nearest Si's coupling by about 20%, and a weaker one by over a factor of two. Each PAW file was tested on a few small radicals or free ions, against all-electron X2C in PySCF in the same functional, with the coupling's operator by our own code. Each isotope below has VASP's error in a for the worst test with s-like spin, and for the worst with pure p or d spin, whose a comes from polarisation alone, where there was such a test. Those errors are percentages of the all-electron HSE06 value, and a positive one lies on the side away from zero. With p or d spin, much of r²SCAN's and PBEsol's difference from HSE06 in a is this error in the core's treatment, so b and the atoms' spins compare the functionals more fairly. The field gradients weren't tested in that way. Quadrupole couplings of B, Zn, Ga, Ge and In may be somewhat off. Searching 47 defects again, with three times the random moves, found a state that was over 0.1 eV lower at 5 of their 154 stable charges (3%), all in oxides.", "definitions": "Couplings are for H = S·A·I, with the state's whole spin S, and include the sign of the isotope's magnetic moment. The isotropic part a is the contact term. The axial part b is half of the dipolar principal value of largest size, so an axial tensor has a + 2b along its axis and a − b across it. At g = 2, 28.0 MHz splits a line by 1 mT. Vzz is the electric field gradient's principal value of largest size, and η is |Vxx − Vyy|/|Vzz|. In the methods other than HSE06, b and Vzz are from the principal values whose axes lie nearest to HSE06's. An atom's spin is the net spin, in electrons, of all the space that is nearer to it than to any other atom, so a vacancy's is shared among its neighbours. The parts by angular momentum are those within its PAW sphere, which misses much of a diffuse orbital and can take in some of a neighbour's. Places are in Å from the defect's middle. They and the axes are in the Cartesian frame of the primitive cell below. A small v is a vacancy.", "notes": ["In PBEsol and PBEsol on the mesh most of the spin has spread or moved to other atoms than HSE06's, as when the level falls in a band, so the values there aren't of the same state.", "In HSE06 the opposed spins add to -0.65, with up to -0.11 on one atom. If that is a further unpaired electron, and not just polarisation, one determinant isn't a pure spin state, and these couplings lack the projection on to one, which can change them by a third or more.", "Spin lies in the d shell of Co. Except in high-spin d⁵ and octahedral d³, the missing orbital term can change its couplings by up to a factor of three, or even their sign.", "The energy changes little in HSE06 as the spin is shared otherwise among its atoms, so a real centre may share it otherwise, or show an average."], "structure_in_HSE06": {"in_words": "One Co lies on a 4-fold site of Si, with 4 Ge at 2.38 Å.", "atoms_as_element_x_y_z_spin": ["Co 0.00 0.00 0.00 2.06", "Ge 1.34 1.34 -1.44 -0.11", "Ge 1.34 -1.34 1.44 -0.11", "Ge -1.34 -1.34 -1.44 -0.11", "Ge -1.34 1.34 1.44 -0.11"]}, "spin_on_all_atoms_by_element": {"HSE06": {"Co": 2.06, "Ge": -0.74, "Si": -0.33}, "DD-PBE0": {"Co": 1.37, "Ge": -0.26, "Si": -0.11}, "r²SCAN": {"Co": 1.56, "Ge": -0.4, "Si": -0.17}, "PBEsol": {"Co": 0.81, "Ge": 0.1, "Si": 0.09}, "PBEsol on the mesh": {"Co": 0.91, "Ge": 0.02, "Si": 0.07}}, "isotopes": {"⁵⁹Co": {"I": "7/2", "γ/2π_MHz/T": 10.077, "Q_barn": 0.42, "natural_abundance_percent": 100.0, "tests_on_radicals": {"with pure d spin": {"all_electron_a_in_HSE06_MHz": -307, "VASP's_error_percent": {"HSE06": 6, "r²SCAN": 34, "PBEsol": 7}}}}, "⁷³Ge": {"I": "9/2", "γ/2π_MHz/T": -1.49, "Q_barn": -0.19, "natural_abundance_percent": 7.73, "tests_on_radicals": {"with s-like spin": {"all_electron_a_in_HSE06_MHz": -209, "VASP's_error_percent": {"HSE06": 1, "r²SCAN": -2, "PBEsol": 1}}, "with pure p spin": {"all_electron_a_in_HSE06_MHz": -60.2, "VASP's_error_percent": {"HSE06": -3, "r²SCAN": -14, "PBEsol": 0}}, "VASP's_error_in_b_in_HSE06_percent": 1}}, "²⁹Si": {"I": "1/2", "γ/2π_MHz/T": -8.465, "natural_abundance_percent": 4.6832, "tests_on_radicals": {"with s-like spin": {"all_electron_a_in_HSE06_MHz": -416, "VASP's_error_percent": {"HSE06": 1, "r²SCAN": -5, "PBEsol": 2}}, "with pure p spin": {"all_electron_a_in_HSE06_MHz": -145, "VASP's_error_percent": {"HSE06": 3, "r²SCAN": -15, "PBEsol": 8}}, "VASP's_error_in_b_in_HSE06_percent": -1}}}, "about_the_shells": "No symmetry was imposed on the runs. The approximate point group has those of the crystal's operations that keep the nearby atoms within 0.07 Å (0.2 Å in a flexible network, if its bonds match), and the main spins and their couplings within 15%, in HSE06 or on a mesh if one was run. Spins and tensors are averaged over it, since the supercell and its k-point often have less symmetry than the defect. Where they split like nuclei by more than that, the group found is too low. A shell is the nuclei of one element that lie about as far from the defect's middle and whose principal values match within about 5% of the largest, by symmetry or by chance. Its values are their mean, and its place, neighbours and axis are those of one of them. Only the defect's own atoms, those with the most spin and the most strongly coupled are given, and none that lies nearly as close to the defect's image in the next cell. The values are for one frozen structure, whose spin can be gathered on fewer atoms than ESR finds. A real centre that hops or tunnels between like distortions shows their average, and one on another of the host's sites may differ.", "approximate_point_group": "D2d", "shells": [{"nucleus": "⁵⁹Co", "count": 1, "role": "the defect's own and the one with the most spin in HSE06", "place_Å": "0.00 0.00 0.00", "neighbours": "4 Ge at 2.38 Å", "spin_on_each_atom": {"HSE06": 2.064, "DD-PBE0": 1.372, "r²SCAN": 1.565, "PBEsol": 0.808, "PBEsol on the mesh": 0.914}, "spin_in_its_sphere_in_HSE06": {"s": 0.016, "p": -0.002, "d": 1.974}, "isotropic_a_MHz": {"HSE06": -121, "DD-PBE0": -82.1, "r²SCAN": -48.0, "PBEsol": -41.7, "PBEsol on the mesh": -47.2}, "core's_part_of_a_in_HSE06_MHz": -511, "axial_b_MHz": {"HSE06": 2.55, "DD-PBE0": -24.1, "r²SCAN": -14.6, "PBEsol": -32.2, "PBEsol on the mesh": -28.0}, "principal_values_in_HSE06_MHz": [-124, -124, -116], "axis_of_b_in_HSE06": "0.00 0.00 1.00", "quadrupole_coupling_eQVzz/h_MHz": {"HSE06": -64.4, "DD-PBE0": -44.9, "r²SCAN": -46.2, "PBEsol": -21.8, "PBEsol on the mesh": -19.6}, "η_in_HSE06": 0.0}, {"nucleus": "⁷³Ge", "count": 4, "place_Å": "1.34 1.34 -1.44", "from_the_nearest_atom_with_the_most_spin_Å": 2.38, "neighbours": "1 Co at 2.38 Å and 3 Si at 2.39 to 2.43 Å", "spin_on_each_atom": {"HSE06": -0.105, "DD-PBE0": -0.03, "r²SCAN": -0.046, "PBEsol": 0.019, "PBEsol on the mesh": 0.007}, "spin_in_its_sphere_in_HSE06": {"s": -0.007, "p": -0.079, "d": 0.001}, "isotropic_a_MHz": {"HSE06": 15.0, "DD-PBE0": 3.07, "r²SCAN": 5.14, "PBEsol": -2.54, "PBEsol on the mesh": -5.28}, "axial_b_MHz": {"HSE06": 7.12, "DD-PBE0": 2.57, "r²SCAN": 3.51, "PBEsol": -1.13, "PBEsol on the mesh": 0.47}, "principal_values_in_HSE06_MHz": [29.3, 8.75, 7.08], "axis_of_b_in_HSE06": "0.63 0.63 -0.46"}, {"nucleus": "²⁹Si", "count": 8, "place_Å": "0.00 -2.78 -2.80", "from_the_nearest_atom_with_the_most_spin_Å": 3.94, "neighbours": "4 Ge at 2.39 to 2.40 Å", "spin_on_each_atom": {"HSE06": -0.003, "DD-PBE0": 0.005, "r²SCAN": 0.004, "PBEsol": 0.011, "PBEsol on the mesh": 0.009}, "spin_in_its_sphere_in_HSE06": {"s": 0.001, "p": -0.002, "d": -0.001}, "isotropic_a_MHz": {"HSE06": -12.7, "DD-PBE0": -10.4, "r²SCAN": -9.91, "PBEsol": -8.81, "PBEsol on the mesh": -12.4}, "axial_b_MHz": {"HSE06": 0.96, "DD-PBE0": 0.7, "r²SCAN": 0.81, "PBEsol": 0.69, "PBEsol on the mesh": 0.54}, "principal_values_in_HSE06_MHz": [-14.3, -13.1, -10.8], "axis_of_b_in_HSE06": "0.13 0.96 0.25"}, {"nucleus": "²⁹Si", "count": 4, "place_Å": "2.73 -2.73 0.01", "from_the_nearest_atom_with_the_most_spin_Å": 3.86, "neighbours": "4 Ge at 2.40 to 2.43 Å", "spin_on_each_atom": {"HSE06": -0.027, "DD-PBE0": -0.013, "r²SCAN": -0.015, "PBEsol": -0.002, "PBEsol on the mesh": -0.001}, "spin_in_its_sphere_in_HSE06": {"p": -0.011, "d": -0.001}, "isotropic_a_MHz": {"HSE06": -0.5, "DD-PBE0": 0.83, "r²SCAN": 3.58, "PBEsol": 0.94, "PBEsol on the mesh": -4.89}, "axial_b_MHz": {"HSE06": 3.61, "DD-PBE0": 1.73, "r²SCAN": 2.07, "PBEsol": 0.69, "PBEsol on the mesh": 0.48}, "principal_values_in_HSE06_MHz": [6.71, -5.08, -3.14], "axis_of_b_in_HSE06": "0.67 -0.67 -0.31"}, {"nucleus": "²⁹Si", "count": 4, "place_Å": "5.53 -5.54 0.00", "from_the_nearest_atom_with_the_most_spin_Å": 7.83, "neighbours": "4 Ge at 2.40 to 2.41 Å", "spin_on_each_atom": {"HSE06": -0.011, "DD-PBE0": -0.006, "r²SCAN": -0.008, "PBEsol": -0.003, "PBEsol on the mesh": -0.001}, "spin_in_its_sphere_in_HSE06": {"p": -0.005}, "isotropic_a_MHz": {"HSE06": 0.82, "DD-PBE0": 0.79, "r²SCAN": 2.11, "PBEsol": 0.97, "PBEsol on the mesh": -2.92}, "axial_b_MHz": {"HSE06": 1.6, "DD-PBE0": 0.88, "r²SCAN": 1.07, "PBEsol": 0.35, "PBEsol on the mesh": 0.3}, "principal_values_in_HSE06_MHz": [4.02, -0.86, -0.69], "axis_of_b_in_HSE06": "0.68 -0.68 -0.28"}, {"nucleus": "⁷³Ge", "count": 8, "place_Å": "-4.17 -1.39 -4.18", "from_the_nearest_atom_with_the_most_spin_Å": 6.07, "neighbours": "4 Si at 2.40 Å", "spin_on_each_atom": {"HSE06": -0.007, "DD-PBE0": 0.002, "r²SCAN": -0.001, "PBEsol": 0.008, "PBEsol on the mesh": 0.005}, "spin_in_its_sphere_in_HSE06": {"p": -0.006}, "isotropic_a_MHz": {"HSE06": -2.46, "DD-PBE0": -3.38, "r²SCAN": -3.14, "PBEsol": -4.52, "PBEsol on the mesh": -6.01}, "axial_b_MHz": {"HSE06": 0.51, "DD-PBE0": 0.11, "r²SCAN": 0.16, "PBEsol": -0.53, "PBEsol on the mesh": -0.21}, "principal_values_in_HSE06_MHz": [-3.1, -2.84, -1.44], "axis_of_b_in_HSE06": "0.74 0.51 0.45"}, {"nucleus": "²⁹Si", "count": 2, "place_Å": "0.00 0.00 -5.55", "from_the_nearest_atom_with_the_most_spin_Å": 5.55, "neighbours": "4 Ge at 2.40 Å", "spin_on_each_atom": {"HSE06": -0.001, "DD-PBE0": -0.001, "r²SCAN": -0.001, "PBEsol": 0.0, "PBEsol on the mesh": 0.0}, "isotropic_a_MHz": {"HSE06": -1.79, "DD-PBE0": -1.75, "r²SCAN": -1.66, "PBEsol": -2.08, "PBEsol on the mesh": -1.81}, "axial_b_MHz": {"HSE06": -0.31, "DD-PBE0": -0.24, "r²SCAN": -0.28, "PBEsol": -0.16, "PBEsol on the mesh": -0.15}, "principal_values_in_HSE06_MHz": [-2.41, -1.57, -1.38], "axis_of_b_in_HSE06": "0.00 0.00 1.00"}, {"nucleus": "⁷³Ge", "count": 4, "place_Å": "-4.14 4.14 1.39", "from_the_nearest_atom_with_the_most_spin_Å": 6.01, "neighbours": "4 Si at 2.40 to 2.42 Å", "spin_on_each_atom": {"HSE06": -0.018, "DD-PBE0": -0.01, "r²SCAN": -0.012, "PBEsol": -0.004, "PBEsol on the mesh": -0.003}, "spin_in_its_sphere_in_HSE06": {"p": -0.012, "d": -0.001}, "isotropic_a_MHz": {"HSE06": -0.19, "DD-PBE0": -0.07, "r²SCAN": 0.5, "PBEsol": 0.31, "PBEsol on the mesh": -2.51}, "axial_b_MHz": {"HSE06": 1.26, "DD-PBE0": 0.66, "r²SCAN": 0.8, "PBEsol": 0.24, "PBEsol on the mesh": 0.23}, "principal_values_in_HSE06_MHz": [2.33, -1.55, -1.34], "axis_of_b_in_HSE06": "0.66 -0.66 -0.37"}], "agreement_between_methods": {"about": "Each is against HSE06. The overlap is 1 − Σ|s − s′|/Σ(|s| + |s′|) over all atoms, and is 1 where their spins are the same. The counts and the mean are over the shells above that have a principal value of 5 MHz or more in HSE06, and the mean is of the changes' sizes, in the principal value whose axis lies nearest to that of HSE06's largest.", "DD-PBE0": {"overlap_of_the_atoms'_spins": 0.72, "shells_with_the_same_sign_of_a": "3 of 4", "same_strongest_shell": true, "mean_change_in_the_largest_principal_value_percent": 44}, "r²SCAN": {"overlap_of_the_atoms'_spins": 0.81, "shells_with_the_same_sign_of_a": "3 of 4", "same_strongest_shell": true, "mean_change_in_the_largest_principal_value_percent": 41}, "PBEsol": {"overlap_of_the_atoms'_spins": 0.42, "shells_with_the_same_sign_of_a": "2 of 4", "same_strongest_shell": true, "mean_change_in_the_largest_principal_value_percent": 74}}, "host_crystal": {"space_group": "F-43m", "primitive_cell_Å": ["2.7734 -2.7734 0.0000", "-2.7734 0.0000 -2.7734", "2.7734 2.7734 0.0000"], "supercell_matrix": [[3, 6, 3], [3, 0, 3], [3, 0, -3]], "nearest_image_Å": 16.6}, "run_times": ["a rough start in PBEsol or PBEsol+U, an HSE06 relaxation, and the couplings in HSE06 and then in the three other methods, and in PBEsol on a mesh, in VASP (216 atoms): 10,599 s on 32 vCPUs (Intel Xeon)."]}